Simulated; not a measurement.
{"formula": "Ag2CuPt2O6", "space_group": "C2/m", "property": "effective masses", "method": {"name": "r²SCAN without spin–orbit coupling or phonons, as the bare bands' conductivity masses, averaged over each edge's carriers at 300 K", "program": "The DFT code and BoltzTraP2 26.3.1", "known_error": "We have no test on magnets or on bands as narrow as its holes', whose masses depend strongly on the functional, and whose real carriers often hop as small polarons."}, "notes": ["A carrier's mass is the harmonic mean over directions.", "The distance to the next band is the least at one k-point, among the states within 0.1 eV of the edge.", "The masses are averaged over magnetic domains.", "Spin–orbit coupling on its heavy atoms can change the masses markedly.", "The moments are held in their order, which a real crystal may have lost at 300 K. Another order, even of nearly the same energy, can halve or double a heavy mass.", "The remaining notes are on the crystal's structure and ground state.", "r²SCAN binds monovalent Cu in oxides too weakly against divalent Cu and the metal, by about 0.1 eV for each Cu atom in our test against measurement. So it makes Cu₂O unstable against CuO and Cu, though the real one is stable.", "r²SCAN can choose the wrong magnetic order, or give one to a crystal that really has none."], "caution": "Some of these results are doubtful; see the notes after them.", "structure": {"cell": {"a": 5.28, "b": 9.412, "c": 7.06, "beta": 118.54}, "sites": [["Ag", "4g", 0, 0.3208, 0], ["Cu", "2c", 0, 0, 0.5], ["Pt", "4h", 0, 0.3362, 0.5], ["O", "4i", 0.2317, 0, 0.3474], ["O", "8j", 0.2741, 0.1741, 0.6635]], "relaxed_in": "r²SCAN", "starting_structure": "a calculated one from the Alexandria database"}, "values": {"electron_mass_mₑ": 1.6, "electron_masses_by_direction_mₑ": {"at 5° from a": 1.0, "at 5° from the normal to the ab plane": 1.6, "along b": 2.9}, "electron_density_of_states_mass_mₑ": 2.3, "effective_density_of_conduction_states_at_300_K_per_cm3": 8.9e+19, "distance_to_the_next_conduction_band_of_its_spin_eV": 0.21, "hole_mass_mₑ": 4.8, "hole_masses_by_direction_mₑ": {"at 16° from the normal to the bc plane": 3.1, "along b": 4.1, "at 16° from c": 18}, "hole_density_of_states_mass_mₑ": 6.6, "effective_density_of_valence_states_at_300_K_per_cm3": 4.2e+20, "distance_to_the_next_valence_band_of_its_spin_eV": 0.39}, "ground_state": {"method": "r²SCAN", "program": "dft", "energy_above_hull_meV_per_atom": 28, "magnetic_order": "antiferromagnetic"}, "notes_on_the_results": {"notes": ["The gap of these bands, 0.65 eV, is well under HSE06's, 2.47, but HSE06 can overstate the gaps of such compounds, so either may be the nearer.", "The magnetic cell is twice as large as the crystal's primitive cell. That folds the bands, so the next band can be the same one, brought from another wavevector.", "The remaining notes are on the crystal's structure and ground state.", "The crystal's relaxation moved far from the starting structure.", "Without a U, the gap in r²SCAN of a compound with moments on an open d shell can be several times too narrow."]}, "run_times": {"this_property": ["r²SCAN single point with band energies, 6 runs (22 atoms, 120 k-points, spin-polarised): from 21 s (bands at 2 k-points) to 95 s (bands at 320 k-points) on 16 vCPUs (AMD EPYC), summing to 6.2 min.", "BoltzTraP2, band interpolation and Boltzmann transport (22 atoms, 10 bands, 603 irreducible k-points): 9 s on 4 vCPUs (AMD EPYC).", "Together these used 1.7 vCPU-hours."]}}